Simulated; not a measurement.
{"series": "Ni(cyclo[CCHCHCHCH])(NO)* → Ni(NO)* + cyclo[CCHCHCHCH]*, on the clean faces of conductors", "what_changes": "the face", "about": "These values are gathered from the members' own records, and the series may have further members that aren't given here. A pair of members is compared in the methods that have both. The methods disagree on it if two put it in opposite orders, each by more than any stated margin, and it's otherwise too close to tell if one is within that margin. Signs are counted likewise. A percentage is null where the mean size is within the margin. Agreement between methods doesn't show that they're right.", "quantities": [{"quantity": "the reaction's energy, in eV", "methods_and_checks": ["Plane-wave PAW DFT. rev-vdW-DF2 made the structures and vibrations, from starts that learned potentials proposed, and r²SCAN+rVV10, optB88-vdW and RPBE are single points on those structures. optB88-vdW is close kin to rev-vdW-DF2, so their agreement shows little, and RPBE has no dispersion, so it binds large fragments too weakly. A star marks what is adsorbed. Each fragment is alone in its cell on a clean face, where a film that grows is crowded and rough. Energies are electronic, with no zero-point energy unless they say so. Against 9 binding energies of H, O and small molecules on Ru, Rh and Ir, derived from measurements, the mean absolute error was 0.33 eV (29% of the mean size) in rev-vdW-DF2, 0.49 (43%) in r²SCAN+rVV10, 0.33 (29%) in optB88-vdW and 0.29 (25%) in RPBE. In rev-vdW-DF2, all of them were too strong. RPBE's error is mostly that of NH₃ and two alkanes, which it binds too weakly or not at all. In rev-vdW-DF2, 7 differences between them of over 0.2 eV (0.61 on average) were 25% off, and 100% had the right sign. So rev-vdW-DF2 missed our pass mark (0.2 eV and 25%, with differences under 50% off and 85% right in sign). Trends between faces are barely tested. No measured case had a halogen, a precursor or a large ligand, or was on Mo or a compound. In all 26 whole reactions that were checked against tabulated enthalpies (of metal halides, carbonyls and RuO₄), all four methods put the way from the gaseous precursor to the film too far uphill, by a mean 1.6 to 1.9 eV a molecule (47% to 57% of the mean size). Their spread doesn't show this error, and how it's shared among the steps is unknown."], "members": [{"member": "Ni(111)", "note": "Ni(cyclo[CCHCHCHCH])(NO)* has a ligand that touches its Ni only by another atom than the usual N, which is 2.48 Å away. Ni(cyclo[CCHCHCHCH])(NO)* has a ring that lies on the slab, and holds its Ni by only one carbon, so it's well on the way to splitting. Ni(NO)* has a ligand that touches its Ni only by another atom than the usual N, which is 2.47 Å away.", "rev-vdW-DF2": 1.14, "r²SCAN+rVV10": 1.11, "optB88-vdW": 1.11, "RPBE": 0.97}, {"member": "NiAl(100)", "note": "Ni(cyclo[CCHCHCHCH])(NO)* has a ring that lies on the slab, and holds its Ni by only one carbon, so it's well on the way to splitting.", "rev-vdW-DF2": 0.16, "r²SCAN+rVV10": 0.26, "optB88-vdW": 0.26, "RPBE": -0.25}, {"member": "NiAl(110)", "rev-vdW-DF2": 0.82, "r²SCAN+rVV10": 0.99, "optB88-vdW": 0.92, "RPBE": 0.47}, {"member": "NiSi(010)", "note": "Ni(cyclo[CCHCHCHCH])(NO)* has a ring that lies on the slab, and holds its Ni by only one carbon, so it's well on the way to splitting.", "rev-vdW-DF2": -0.06, "r²SCAN+rVV10": -0.11, "optB88-vdW": -0.03, "RPBE": -0.23}, {"member": "NiSi(111)", "rev-vdW-DF2": -0.1, "r²SCAN+rVV10": 0.02, "optB88-vdW": -0.01, "RPBE": -0.55}, {"member": "NiSi₂(111)", "rev-vdW-DF2": 0.36, "r²SCAN+rVV10": 0.44, "optB88-vdW": 0.54, "RPBE": 0.09}, {"member": "Ni₂Al₃(10-11)", "note": "Ni(NO)* has a ligand that touches its Ni only by another atom than the usual N, which is 3.09 Å away.", "rev-vdW-DF2": -0.47, "r²SCAN+rVV10": -0.36, "optB88-vdW": -0.55, "RPBE": -0.46}, {"member": "δ-Ni₂Si(100)", "note": "Ni(cyclo[CCHCHCHCH])(NO)* has a ring that lies on the slab, and holds its Ni by only one carbon, so it's well on the way to splitting.", "rev-vdW-DF2": 0.06, "r²SCAN+rVV10": -0.05, "optB88-vdW": 0.09, "RPBE": -0.16}], "agreement": {"margin": 0.05, "all methods but RPBE": {"on_each_member's_sign": {"agree": 5, "disagree": 0, "too_close_to_tell": 3}, "on_each_pair's_order": {"agree": 26, "disagree": 1, "too_close_to_tell": 1}}, "all methods": {"on_each_member's_sign": {"agree": 4, "disagree": 2, "too_close_to_tell": 2}, "on_each_pair's_order": {"agree": 23, "disagree": 4, "too_close_to_tell": 1}}, "r²SCAN+rVV10 against rev-vdW-DF2": {"on_each_member's_sign": {"agree": 6, "disagree": 0, "too_close_to_tell": 2}, "on_each_pair's_order": {"agree": 26, "disagree": 1, "too_close_to_tell": 1}, "mean_difference": 0.0488, "mean_absolute_difference_as_percent_of_the_mean_size": 24.3, "mean_absolute_difference_in_changes_between_members_as_percent_of_their_mean_size": 18.9}, "optB88-vdW against rev-vdW-DF2": {"on_each_member's_sign": {"agree": 6, "disagree": 0, "too_close_to_tell": 2}, "on_each_pair's_order": {"agree": 27, "disagree": 0, "too_close_to_tell": 1}, "mean_difference": 0.0525, "mean_absolute_difference_as_percent_of_the_mean_size": 20.2, "mean_absolute_difference_in_changes_between_members_as_percent_of_their_mean_size": 15.9}, "RPBE against rev-vdW-DF2": {"on_each_member's_sign": {"agree": 6, "disagree": 2}, "on_each_pair's_order": {"agree": 24, "disagree": 2, "too_close_to_tell": 2}, "mean_difference": -0.254, "mean_absolute_difference_as_percent_of_the_mean_size": 64.7, "mean_absolute_difference_in_changes_between_members_as_percent_of_their_mean_size": 29.1}}}, {"quantity": "the barrier, as the rise from the reactants to the highest of them, the top and the products, in eV", "methods_and_checks": ["Plane-wave PAW DFT. rev-vdW-DF2 made the structures and vibrations, from starts that learned potentials proposed, and r²SCAN+rVV10, optB88-vdW and RPBE are single points on those structures. optB88-vdW is close kin to rev-vdW-DF2, so their agreement shows little, and RPBE has no dispersion, so it binds large fragments too weakly. A star marks what is adsorbed. Each fragment is alone in its cell on a clean face, where a film that grows is crowded and rough. Energies are electronic, with no zero-point energy unless they say so. Against 15 barriers of small molecules on Ru, Rh, Ir and NiAl, derived from measurements (three are those of functionals that match molecular beams, one of them RPBE), the mean absolute error was 0.41 eV (46% of the mean size) in rev-vdW-DF2, 0.50 (55%) in r²SCAN+rVV10, 0.35 (39%) in optB88-vdW and 0.16 (18%) in RPBE. On average rev-vdW-DF2 put the 7 from the gas 0.56 eV (77%) too low, the 5 splittings on the surface 0.29 eV (31%) too low and the 3 recombinations 0.28 eV (22%) too high. In rev-vdW-DF2, 29 differences between them of over 0.2 eV (0.87 on average) were 58% off, and 86% had the right sign. So rev-vdW-DF2 missed our pass mark (0.2 eV and 25%, with differences under 50% off and 85% right in sign). RPBE met it. Trends between faces are barely tested. No measured case had a halogen, a precursor or a large ligand, or was on Mo or a silicide. In all 26 whole reactions that were checked against tabulated enthalpies (of metal halides, carbonyls and RuO₄), all four methods put the way from the gaseous precursor to the film too far uphill, by a mean 1.6 to 1.9 eV a molecule (47% to 57% of the mean size). Their spread doesn't show this error, and how it's shared among the steps is unknown."], "members": [{"member": "Ni(111)", "note": "Ni(cyclo[CCHCHCHCH])(NO)* has a ligand that touches its Ni only by another atom than the usual N, which is 2.48 Å away. Ni(cyclo[CCHCHCHCH])(NO)* has a ring that lies on the slab, and holds its Ni by only one carbon, so it's well on the way to splitting. Ni(NO)* has a ligand that touches its Ni only by another atom than the usual N, which is 2.47 Å away. ", "rev-vdW-DF2": 1.22, "r²SCAN+rVV10": 1.16, "optB88-vdW": 1.19, "RPBE": 1.17}, {"member": "NiAl(100)", "note": "Ni(cyclo[CCHCHCHCH])(NO)* has a ring that lies on the slab, and holds its Ni by only one carbon, so it's well on the way to splitting. ", "rev-vdW-DF2": 0.8, "r²SCAN+rVV10": 0.93, "optB88-vdW": 0.79, "RPBE": 0.8}, {"member": "NiAl(110)", "rev-vdW-DF2": 1.56, "r²SCAN+rVV10": 1.72, "optB88-vdW": 1.55, "RPBE": 1.6}, {"member": "NiSi(010)", "note": "Ni(cyclo[CCHCHCHCH])(NO)* has a ring that lies on the slab, and holds its Ni by only one carbon, so it's well on the way to splitting.", "rev-vdW-DF2": 0.11, "r²SCAN+rVV10": 0.08, "optB88-vdW": 0.1, "RPBE": 0.05}, {"member": "NiSi(111)", "rev-vdW-DF2": 1.21, "r²SCAN+rVV10": 1.56, "optB88-vdW": 1.16, "RPBE": 0.72}, {"member": "NiSi₂(111)", "rev-vdW-DF2": 1.46, "r²SCAN+rVV10": 1.68, "optB88-vdW": 1.51, "RPBE": 0.92}, {"member": "Ni₂Al₃(10-11)", "note": "Ni(NO)* has a ligand that touches its Ni only by another atom than the usual N, which is 3.09 Å away. The top moves an atom of the slab by 0.89 Å, so it doesn't simply lie on the face as that was cut. The minimum just after the top lies 0.61 eV below the products apart, so the way back from there is that much higher.", "r²SCAN+rVV10": 1.72, "optB88-vdW": 1.43, "RPBE": 1.52}, {"member": "δ-Ni₂Si(100)", "note": "Ni(cyclo[CCHCHCHCH])(NO)* has a ring that lies on the slab, and holds its Ni by only one carbon, so it's well on the way to splitting.", "rev-vdW-DF2": 0.6, "r²SCAN+rVV10": 0.57, "optB88-vdW": 0.65, "RPBE": 0.57}]}]}